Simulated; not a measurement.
{"formula": "LaInTeO6", "space_group": "P-31c", "property": "Seebeck coefficient against doping and temperature", "of": {"carriers": "holes"}, "method": {"name": "Boltzmann equation at a constant relaxation time, on r²SCAN's bands with spin–orbit coupling", "program": "The DFT code and BoltzTraP2 26.3.1", "known_error": "In our only tests with gaps over 1 eV in r²SCAN, on three oxides and TiCoSb, whose gaps reach 2.2 eV, it fell short of all 14 measured coefficients, typically by a third. Our checks add no k-points between the lines that a note describes, so a value can occasionally be off by several times what they show, above all where many bands cross near an edge, as in a supercell."}, "notes": ["Each mass is that of one parabolic band with as many holes and the same conductivity or Seebeck coefficient.", "The values without an axis are for grains of all orientations side by side.", "While one sign of carrier conducts, the coefficient depends on how the relaxation time changes with energy, and not on its length. The second set of values has scattering in proportion to the density of states, which in doped crystals missed measurements by more, nearly always falling short, and sometimes had the wrong sign.", "Doping only moves the Fermi level in the static crystal's bands, which is crude at 10²¹ per cm³. Phonon drag and polarons are left out, and whether the crystal can be so doped or so heated isn't calculated.", "The remaining notes are on the crystal's structure and ground state.", "The gap in r²SCAN is typically 20 to 30% too narrow, by our tests."], "caution": "Some of these results are doubtful; see the notes after them.", "structure": {"cell": {"a": 5.41, "c": 10.24}, "sites": [["La", "2b", 0, 0, 0], ["In", "2c", "1/3", "2/3", 0.25], ["Te", "2d", "2/3", "1/3", 0.25], ["O", "12i", 0.0322, 0.381, 0.6424]], "relaxed_in": "r²SCAN", "starting_structure": "a calculated one from the Alexandria database"}, "values": {"net_doping_per_cm3": [1e+18, 1e+19, 1e+20, 1e+21], "seebeck_coefficient_microvolt_per_K": {"300 K": [775, 577, 379, 185], "600 K": [844, 646, 447, 250], "900 K": [881, 683, 484, 287]}, "seebeck_coefficient_with_scattering_by_density_of_states_microvolt_per_K": {"300 K": [707, 509, 313, 134], "600 K": [808, 610, 412, 219], "900 K": [865, 666, 468, 274]}, "seebeck_coefficient_by_axis_microvolt_per_K": {"a": {"300 K": [770, 572, 374, 178], "600 K": [844, 646, 447, 251], "900 K": [887, 688, 490, 293]}, "c": {"300 K": [780, 582, 384, 191], "600 K": [844, 645, 447, 249], "900 K": [876, 678, 479, 281]}}, "conductivity_over_relaxation_time_1e18_per_ohm_m_s": {"300 K": [0.0054, 0.054, 0.53, 4.8], "600 K": [0.0033, 0.033, 0.33, 3.1], "900 K": [0.0025, 0.025, 0.25, 2.4]}, "conductivity_over_relaxation_time_by_axis_1e18_per_ohm_m_s": {"a": {"300 K": [0.004, 0.04, 0.4, 3.5], "600 K": [0.0024, 0.024, 0.24, 2.2], "900 K": [0.0018, 0.018, 0.18, 1.7]}, "c": {"300 K": [0.0082, 0.082, 0.81, 7.4], "600 K": [0.0052, 0.052, 0.51, 4.9], "900 K": [0.0038, 0.038, 0.38, 3.6]}}, "fermi_level_below_the_valence_band_top_eV": {"300 K": [-0.17, -0.11, -0.05, 0.01], "600 K": [-0.41, -0.29, -0.17, -0.05], "900 K": [-0.66, -0.48, -0.3, -0.12]}, "conductivity_mass_in_electron_masses": {"300 K": [5.2, 5.2, 5.3, 5.8], "600 K": [8.5, 8.5, 8.5, 9.1], "900 K": [11, 11, 11, 12]}, "seebeck_mass_in_electron_masses": {"300 K": [8.9, 8.9, 8.8, 8.4], "600 K": [7.5, 7.5, 7.5, 7.3], "900 K": [6.7, 6.7, 6.7, 6.6]}, "highest_power_factor_over_relaxation_time_1e10_W_per_m_K2_s": {"300 K": 17, "600 K": 19, "900 K": 20}, "doping_at_that_power_factor_per_cm3": {"300 K": 1e+21, "600 K": 1e+21, "900 K": 1e+21}, "seebeck_coefficient_at_that_power_factor_microvolt_per_K": {"300 K": 185, "600 K": 250, "900 K": 287}, "gap_of_these_bands_eV": 3.68}, "ground_state": {"method": "r²SCAN", "program": "dft", "energy_above_hull_meV_per_atom": 11, "magnetic_order": "none"}, "notes_on_the_results": {"notes": ["The holes are so heavy that they may hop rather than move in bands, which the calculation assumes.", "The bands have a gap of 3.68 eV, against a gap of 3.67 eV without spin–orbit coupling. r²SCAN puts empty f bands too low and filled ones too high, so these results would be unreliable if the narrow f bands of La lay near a band edge, which this calculation doesn't tell.", "Within 0.3 eV of their top, the valence bands have maxima at H (2 valleys), at Γ (one valley, 0.05 eV lower), at Γ (one valley, 0.07 eV lower), at a point near k = (0.13, 0.13, 0.06) (6 valleys, 0.14 eV lower) and further off at other points. Here k is in the reciprocal axes of the conventional cell. Valleys with a barrier of under 15 meV between them count as one. Where two bands cross, the interpolation can make the crossing look like a valley.", "The sums count the calculated bands' states within 1.2 eV of the band edges, with BoltzTraP2's limit on the Fermi function's argument (fd._FD_XMAX) set to 60. For the second set, our script finds the mean squared velocity at each energy in bins of 0.005 meV, on up to eight randomly shifted k-meshes.", "BoltzTraP2 interpolated the bands from 239 k-points that symmetry leaves distinct, and misses further points near the edges by about 1 meV. The crystal's lattice planes lie up to 10.2 Å apart, so each k-point near a band edge was put on a line of 16 across the zone, at right angles to those planes. As a check, the sums were repeated with lines of half as many, and with a Fourier series that is smoother from one line to the next, each time with other random shifts. That changes the given tables of Seebeck coefficients and conductivities by 4% or less, with a coefficient's size taken as at least 86 μV/K and at most 500.", "The highest power factor is sought among the dopings of 10¹⁷ to 10²¹ per cm³ that give the coefficient the carriers' own sign, and leave the Fermi level within 0.5 eV of the gap. At 300, 600 and 900 K it is still rising at one of those limits."]}, "run_times": {"this_property": ["r²SCAN+SOC single point with band energies, 2 runs (18 atoms, 48 k-points): 16 s (bands at 28 k-points) and 29 s (bands at 75 k-points) on 16 vCPUs (AMD EPYC).", "r²SCAN+SOC single point with band energies (18 atoms, 48 k-points, bands at 178 k-points): 45 s on 16 vCPUs (Intel Xeon).", "BoltzTraP2, band interpolation and Boltzmann transport, 3 runs (18 atoms, 16 bands): from 20 s (123 irreducible k-points) to 25 s (239 irreducible k-points) on 4 vCPUs (AMD EPYC), summing to 67 s.", "BoltzTraP2, band interpolation and search for valleys (18 atoms, 16 bands, 67 irreducible k-points): 3 s on 4 vCPUs (AMD EPYC).", "Together these used 29 vCPU-minutes."]}}